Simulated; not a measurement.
{"formula": "Ni2Cu8Au", "space_group": "C2/m", "property": "vacancy", "of": {"defect": "Cu vacancy", "site": ["Cu", "4i", 0.4498, 0, 0.2826], "charge": 0}, "method": {"name": "r²SCAN supercell, relaxed in a fixed cell", "program": "dft", "known_error": "In 25 pure metals the vacancy's energy was 0.3 eV from the measured one on average and up to 1.1 eV off; no alloy or metallic compound was checked, and of magnetic compounds only two oxides, whose O vacancies were 0.3 and 0.9 eV too high."}, "notes": ["It is in a supercell of 99 atoms that repeats every 10.8 Å.", "An element's sites are numbered in the order in which the structure lists them.", "The values leave out spin–orbit coupling."], "caution": "Some of these results are doubtful; see the notes after them.", "values": {"formation_energy_with_its_atom_put_in_its_element_eV": 0.93, "the_same_with_no_atom_moved_eV": 1.02, "element_as": "fcc Cu (space group Fm-3m)", "change_of_net_moment_muB": 0.0}, "structure": {"cell": {"a": 13.078, "b": 3.604, "c": 5.709, "beta": 105.06}, "sites": [["Ni", "4i", 0.2712, 0, 0.3659], ["Cu", "4i", 0.0957, 0, 0.4654], ["Cu", "4i", 0.1864, 0, 0.9101], ["Cu", "4i", 0.3572, 0, 0.8042], ["Cu", "4i", 0.4498, 0, 0.2826], ["Au", "2a", 0, 0, 0]], "relaxed_in": "r²SCAN", "starting_structure": "a calculated one from the Alexandria database"}, "ground_state": {"method": "r²SCAN", "program": "dft", "energy_above_hull_meV_per_atom": 32, "magnetic_order": "none"}, "notes_on_the_results": {"notes": ["Of the sites that DFT relaxed, the cheapest is Cu4.", "Relaxing moves the nearest atoms: 9 Cu by between 0.08 Å inwards and 0.03 Å outwards; 1 Ni by 0.02 Å outwards; 2 Au by 0.12 Å inwards.", "A learned potential (PET-OMat) gave DFT its first guesses, and found no other low minimum by pushing the atoms around this vacancy. Also relaxed: Cu3, 0.22 eV higher (its largest move is Au's 0.10 Å); Cu2, 0.31 eV higher (its largest move is Cu's 0.10 Å); Cu1, 0.32 eV higher (its largest move is Au's 0.09 Å). That comparison is only on the relaxation's coarser k-points.", "The crystal lies above a mixture that has elemental Cu, so Cu's chemical potential in it may be above the element's, which would raise the energy by as much."]}, "run_times": {"this_property": ["The learned potential PET-OMat, relaxations of a supercell with a vacancy (98 atoms, 4 defect positions): 53 s on 16 vCPUs (AMD EPYC).", "r²SCAN relaxation in a fixed cell, 5 runs (16 k-points, 4 steps): from 74 s to 3.5 min (both of those: 98 atoms) on 16 vCPUs, summing to 11 min.", "r²SCAN single point, 14 runs: from 63 s (98 atoms, 16 k-points) to 8.3 min (98 atoms, 16 k-points, spin-polarised) on 16 vCPUs, summing to 64 min.", "r²SCAN single point (11 atoms, 144 k-points): 19 s on 4 vCPUs (Intel Xeon).", "Together these used 20 vCPU-hours.", "Its runs, timed or not, include those on the perfect crystal, but not any shared ones behind its element's energy."]}}